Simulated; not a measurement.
{"formula": "La8Bi3Sb3", "space_group": "C2", "property": "magnetic moments under pressure", "method": {"name": "r²SCAN+rVV10, from cells of slightly less and more volume with the shape and atoms relaxed, at 0 K", "program": "dft", "known_error": "In our tests of r²SCAN on three strongly magnetic metals, the net moment's fall with pressure was within 12% of the measured one in two of them, but three times too small in YFe₂, and in 29 crystals whose d ln m/d ln V was 1 or more, another meta-GGA found no magnetic order in half, and typically differed by a factor of two in the rest."}, "notes": ["The values leave out spin–orbit coupling."], "caution": "The crystal's structure or ground state is in some doubt; see the notes after the results.", "structure": {"cell": {"a": 13.811, "b": 9.764, "c": 9.751, "beta": 134.88}, "sites": [["La", "4c", 0.0729, 0, 0.395], ["La", "4c", 0.0751, 0.3627, 0.2596], ["La", "4c", 0.1744, 0.6094, 0.7402], ["La", "4c", 0.1808, 0.7539, 0.1128], ["Bi", "2a", 0, 0.0605, 0], ["Bi", "4c", 0.2481, 0.4309, 0.1209], ["Sb", "2b", 0, 0.3029, 0.5], ["Sb", "4c", 0.1235, 0.6821, 0.3717]], "relaxed_in": "r²SCAN+rVV10", "starting_structure": "a calculated one from the Materials Project"}, "values": {"log_moment_slope_with_log_volume": 12.8, "hydrostatic_bulk_modulus_GPa": 50.2}, "ground_state": {"method": "r²SCAN+rVV10", "program": "dft", "energy_above_hull_meV_per_atom": 13, "magnetic_order": "ferromagnetic", "kind_of_order_is_decided_in_this_method": false}, "notes_on_the_results": {"notes": ["With 2% less and more volume (steps of 0.02 in ln V), and the shape and atoms relaxed, in the same magnetic order, the pressure changes by +1.05 and −0.96 GPa, which is a bulk modulus of 50.2 GPa. Each 1% of volume changes a by 0.33%, b by 0.33% and c by 0.35%, and the angles too.", "The integral of the spin density's size, which is 0.27 μB per atom, changes by −27.77% when squeezed and by +23.28% when stretched, so d ln m/d ln V is 12.76. The net moment changes by −0.954 and +0.789 μB per formula unit.", "The remaining notes are on the crystal's structure and ground state.", "The magnetic order is undecided, since the lowest states are too close to rank with confidence. DFT often gives a metal weak moments that the real one lacks, so this one's may not be real."]}, "run_times": {"this_property": ["r²SCAN+rVV10 relaxation in a fixed cell, 7 runs (14 atoms, 192 k-points, spin-polarised): from 4.8 min (3 steps) to 9.1 min (4 steps) on 16 vCPUs (Intel Xeon), summing to 46 min."]}}